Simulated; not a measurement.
{"formula": "TiMnGe", "space_group": "P-62m", "property": "magnetic moments under pressure", "method": {"name": "r²SCAN, from cells of slightly less and more volume with the shape and atoms relaxed, at 0 K", "program": "dft", "known_error": "In our tests of r²SCAN on three strongly magnetic metals, the net moment's fall with pressure was within 12% of the measured one in two of them, but three times too small in YFe₂, and in 29 crystals whose d ln m/d ln V was 1 or more, another meta-GGA found no magnetic order in half, and typically differed by a factor of two in the rest."}, "notes": ["r²SCAN can give V, Cr or Mn moments that are too large, or that the real metal lacks, and may then make it far too soft. In one test, on ten metals in which a third or more of the atoms were of those elements and had at least 1 μB, three bulk moduli were 24 to 43% below the measured ones, and the rest within 18%.", "The remaining notes are on the crystal's structure and ground state.", "r²SCAN can give a metal moments that are too large, or that the real one lacks, and can choose the wrong order.", "r²SCAN's large moments on Mn made several metals' volumes over 5% too large in our tests."], "caution": "The crystal's structure or ground state is in some doubt; see the notes after the results.", "values": {"log_moment_slope_with_log_volume": 1.17, "hydrostatic_bulk_modulus_GPa": 113}, "structure": {"cell": {"a": 6.623, "c": 3.615}, "sites": [["Ti", "3f", 0.4134, 0, 0], ["Mn", "3g", 0.7464, 0, 0.5], ["Ge", "1a", 0, 0, 0], ["Ge", "2d", "1/3", "2/3", 0.5]], "relaxed_in": "r²SCAN", "starting_structure": "a calculated one from the Materials Project"}, "ground_state": {"method": "r²SCAN", "program": "dft", "energy_above_hull_meV_per_atom": 0, "magnetic_order": "ferrimagnetic"}, "notes_on_the_results": {"notes": ["With 2% less and more volume (steps of 0.02 in ln V), and the shape and atoms relaxed, in the same magnetic order, the pressure changes by +2.38 and −2.16 GPa, which is a bulk modulus of 113 GPa. Each 1% of volume changes a by 0.32% and c by 0.36%.", "The integral of the spin density's size, which is 1.54 μB per atom, changes by −2.36% when squeezed and by +2.31% when stretched, so d ln m/d ln V is 1.17. The net moment changes by −0.020 and +0.023 μB per formula unit.", "The remaining notes are on the crystal's structure and ground state.", "The crystal's relaxation moved far from the starting structure.", "The crystal's relaxation began in space group Ima2 with 18 atoms in the primitive cell, and ended within 0.03 Å of the higher symmetry of space group P-62m.", "Learned potentials relaxed some other structures of this formula and put them higher, and DFT didn't calculate them, so one may still be lower."]}, "run_times": {"this_property": ["r²SCAN relaxation in a fixed cell, 6 runs (18 atoms, 384 k-points, spin-polarised): from 88 s (2 steps) to 3.1 min (4 steps) on 16 vCPUs (AMD EPYC), summing to 14 min."]}}